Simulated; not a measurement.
{"formula": "ZrSiO4", "space_group": "I4_1/amd", "property": "phonon spectrum", "method": {"name": "harmonic phonons by finite displacements in r²SCAN", "program": "The DFT code for the forces and phonopy 4.13 for the interpolation, with our own scripts for the force constants and sums", "known_error": "In our tests of r²SCAN on insulators without moments, the highest optical frequency at Γ, without any longitudinal shift, was typically 1.3% from the measured one (91 crystals) and the entropy at 298 K 1.2% (62), with nine in ten within about 6 and 4%, but one soft polar mode was 30% too low."}, "notes": ["The force constants are from frozen waves at 4 distinct wavevectors, on a superlattice that is at least 11 Å across.", "The LO–TO splitting is from Born charges and ε∞ found by perturbation theory with r²SCAN.", "The optical frequencies at Γ are without the shift of the longitudinal modes.", "The sums over the modes are given whether or not the crystal survives to each temperature, and leave out anharmonicity and thermal expansion.", "An instability between the calculated wavevectors could be missed, as could a weak one to a uniform strain.", "The Debye temperature is that of a Debye spectrum with the same mean frequency, and can lie far from the usual one, which rests on the sound waves.", "The dispersion's lines are in the reciprocal axes of the conventional cell, and run from Γ up to the wave that doubles the primitive cell. A point with * is interpolated, which is least sure for the lowest branches, and can make a real mode imaginary. At ζ = 0 the longitudinal modes have their shift for that direction.", "Wavevectors q are in the reciprocal axes of the conventional cell.", "The remaining notes are on the crystal's structure and ground state.", "The gap in r²SCAN is typically 20 to 30% too narrow, by our tests."], "structure": {"origin_choice": 2, "cell": {"a": 6.624, "c": 5.988}, "sites": [["Zr", "4a", 0, 0.75, 0.125], ["Si", "4b", 0, 0.25, 0.375], ["O", "16h", 0, 0.066, 0.1959]], "relaxed_in": "r²SCAN", "starting_structure": "a measured one from the Crystallography Open Database"}, "values": {"has_imaginary_modes": false, "highest_frequency_cm-1": 1108, "optical_frequencies_at_gamma_cm-1": [138, 199, 199, 212, 220, 220, 252, 265, 271, 271, 327, 347, 347, 371, 371, 386, 405, 429, 429, 434, 542, 542, 563, 599, 632, 868, 868, 924, 924, 941, 969, 977, 1011], "highest_longitudinal_frequency_at_gamma_cm-1": 1100, "frequencies_at_zone_boundary_cm-1": {"q = (0, 0, 1)": [101, 101, 181, 181, 208, 208, 260, 260, 264, 264, 267, 267, 309, 309, 343, 343, 347, 347, 352, 352, 422, 422, 519, 519, 560, 560, 625, 625, 865, 865, 932, 932, 940, 940, 1056, 1056], "q = (1/2, 0, 1/2)": [122, 166, 168, 179, 184, 185, 214, 236, 258, 263, 283, 294, 308, 318, 343, 344, 355, 358, 380, 382, 466, 466, 486, 507, 512, 517, 636, 671, 875, 915, 917, 919, 947, 960, 986, 1088], "q = (1/2, 1/2, 0)": [147, 147, 175, 175, 227, 227, 233, 233, 246, 246, 258, 258, 326, 326, 332, 332, 351, 351, 361, 361, 484, 484, 504, 504, 529, 529, 629, 629, 899, 899, 939, 939, 994, 994, 1001, 1001]}, "dispersion_cm-1": {"(ζ, 0, 0)": {"ζ = 0": [0, 0, 0, 138, 199, 199, 212, 220, 220, 252, 265, 271, 327, 346, 347, 347, 371, 386, 405, 412, 429, 434, 464, 542, 542, 563, 599, 632, 868, 924, 924, 941, 969, 977, 1011, 1030], "ζ = 1/2*": [78, 117, 179, 183, 200, 216, 221, 236, 236, 247, 275, 281, 313, 315, 339, 343, 350, 361, 364, 376, 429, 478, 491, 523, 544, 553, 618, 636, 866, 918, 927, 936, 948, 987, 1014, 1043], "ζ = 1": [101, 101, 181, 181, 208, 208, 260, 260, 264, 264, 267, 267, 309, 309, 343, 343, 347, 347, 352, 352, 422, 422, 519, 519, 560, 560, 625, 625, 865, 865, 932, 932, 940, 940, 1056, 1056]}, "(ζ, ζ, 0)": {"ζ = 0": [0, 0, 0, 138, 199, 199, 212, 220, 220, 252, 265, 271, 327, 346, 347, 347, 371, 386, 405, 412, 429, 434, 464, 542, 542, 563, 599, 632, 868, 924, 924, 941, 969, 977, 1011, 1030], "ζ = 1/4*": [85, 107, 137, 160, 187, 211, 222, 228, 233, 246, 271, 273, 322, 329, 337, 349, 356, 371, 380, 388, 455, 473, 480, 518, 531, 557, 614, 632, 876, 918, 924, 958, 963, 983, 1006, 1026], "ζ = 1/2": [147, 147, 175, 175, 227, 227, 233, 233, 246, 246, 258, 258, 326, 326, 332, 332, 351, 351, 361, 361, 484, 484, 504, 504, 529, 529, 629, 629, 899, 899, 939, 939, 994, 994, 1001, 1001]}, "(0, 0, ζ)": {"ζ = 0": [0, 0, 0, 138, 199, 199, 212, 220, 220, 252, 265, 271, 271, 347, 347, 371, 371, 386, 405, 429, 429, 434, 470, 542, 542, 563, 632, 638, 868, 868, 924, 924, 941, 969, 1011, 1100], "ζ = 1/2*": [115, 115, 167, 167, 174, 197, 197, 225, 236, 270, 281, 294, 294, 337, 337, 342, 375, 378, 383, 383, 462, 462, 465, 515, 515, 517, 632, 669, 875, 875, 920, 920, 944, 951, 992, 1107], "ζ = 1": [101, 101, 181, 181, 208, 208, 260, 260, 264, 264, 267, 267, 309, 309, 343, 343, 347, 347, 352, 352, 422, 422, 519, 519, 560, 560, 625, 625, 865, 865, 932, 932, 940, 940, 1056, 1056]}}, "density_of_states": {"bin_width_cm-1": 100, "percent_of_modes": [1, 13, 20, 21, 8, 9, 6, 0, 4, 14, 4, 0]}, "mean_frequency_cm-1": 477, "mean_frequency_by_element_cm-1": {"Zr": 237, "Si": 599, "O": 507}, "debye_temperature_of_the_mean_frequency_K": 915, "widest_gap_cm-1": 194, "branch_groups": [{"branches": 26, "range_cm-1": [0, 563], "kinetic_energy_percent": {"O": 65, "Zr": 23, "Si": 12}}, {"branches": 2, "range_cm-1": [599, 671], "kinetic_energy_percent": {"O": 66, "Si": 31}}, {"branches": 8, "range_cm-1": [865, 1108], "kinetic_energy_percent": {"O": 73, "Si": 27}}], "zero_point_energy_meV_per_atom": 88.7, "vibrational_free_energy_meV_per_atom": {"50 K": 89, "100 K": 88, "200 K": 83, "298 K": 71, "600 K": 4, "1000 K": -138}, "vibrational_entropy_J_per_K_mol_atoms": {"50 K": 0.4, "100 K": 2.4, "200 K": 8.4, "298 K": 14.2, "600 K": 27.8, "1000 K": 39.5}, "isochoric_heat_capacity_J_per_K_mol_atoms": {"50 K": 1.1, "100 K": 5.3, "200 K": 12.4, "298 K": 16.5, "600 K": 21.9, "1000 K": 23.7}, "isochoric_specific_heat_at_298_K_J_per_g_K": 0.541, "mean_on_site_force_constant_N_per_m": {"Zr": 368, "Si": 739, "O": 316}, "rms_displacement_along_one_axis_at_298_K_Å": {"Zr": 0.052, "Si": 0.054, "O": 0.073}, "rms_displacement_along_one_axis_at_0_K_Å": {"Zr": 0.031, "Si": 0.038, "O": 0.053}, "rms_displacement_by_axis_at_298_K_Å": {"Zr": {"c": 0.05, "perpendicular to c": 0.053}, "Si": {"c": 0.047, "perpendicular to c": 0.057}, "O": {"c": 0.064, "perpendicular to c": 0.078}}}, "measured": ["The measured heat capacity is 16.45 J/(K·mol of atoms), at 298 K (quoted by the CRC Handbook of Chemistry and Physics, 2000).", "The measured standard entropy is 14.02 J/(K·mol of atoms), at 298 K (quoted by the CRC Handbook of Chemistry and Physics, 2000).", "A measured heat capacity is at constant pressure, and so tends to lie above one at constant volume. It also includes any share of the spins and of the conduction electrons.", "A measured entropy includes any share of the spins and of the conduction electrons, and what expansion adds, which a value at a fixed volume leaves out.", "Measured: Debye temperature 725 K (zircon, from elastic constants).", "Measured: Debye temperature 718 K (single crystal, from elastic constants, mean sound speed from measured single-crystal elastic constants).", "Measured: Debye temperature 725 K (zircon, from elastic constants set iii).", "Measured: heat capacity 98.8 J/(mol K), or 16.5 J/(K·mol of atoms) (zircon, 298 K).", "Measured: heat capacity 98.4 J/(mol K) (zircon, 298 K).", "Measured: heat capacity 101 J/(mol K) (zircon, 293 to 323 K).", "Measured: highest zone-centre phonon 1008 cm⁻¹ (zircon, tetragonal, Raman spectroscopy).", "Measured: standard entropy 84 J/(mol K) (zircon, 298 K).", "Measured: standard entropy 20.2 cal/(mol K) (zircon, 298 K)."], "ground_state": {"method": "r²SCAN", "program": "dft", "energy_above_hull_meV_per_atom": 0, "magnetic_order": "none"}, "notes_on_the_results": {"notes": ["The zone's boundary is listed only where a wave doubles the cell. The softest mode there has 64% of its kinetic energy on Zr, 22% on O and 14% on Si, and moves the atoms mostly perpendicular to c. Zr moves furthest."]}, "run_times": {"this_property": ["r²SCAN single point, 28 runs: from 4 s (12 atoms, 4×4×4 k-mesh) to 33 s (24 atoms, 32 k-points) on 4 vCPUs, summing to 9.4 min.", "r²SCAN DFPT permittivity and Born charges with their ground state (12 atoms, 4×4×4 k-mesh): 45 s on 4 vCPUs (AMD EPYC).", "phonopy, phonon spectrum and thermal properties from given force constants (12 atoms): 5 s on 4 vCPUs (AMD EPYC).", "phonopy, phonon density of states from given force constants (12 atoms): 3 s on 4 vCPUs (AMD EPYC).", "phonopy, phonon dispersion from given force constants (12 atoms): 2 s on 4 vCPUs (AMD EPYC).", "Together these used 41 vCPU-minutes."]}}